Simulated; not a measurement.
{"formula": "SrCa2ZnSe4", "space_group": "Cmcm", "property": "dielectric response", "method": {"name": "r²SCAN perturbation theory for the field, and r²SCAN+rVV10 finite displacements for the vibrations, at 0 K", "program": "dft", "known_error": "In our tests against measurements, in r²SCAN, electronic permittivities of main-group and closed-shell compounds were typically 4% too high (65 crystals)."}, "notes": ["The indices and the reflectance, at normal incidence, hold well below the gap and above the vibrations, and the polarisability is by Clausius and Mossotti's relation. A single permittivity is a mean over directions, and the single index and the reflectance follow from the mean electronic permittivity. The principal indices are listed lowest first, and the birefringence is their spread.", "Tensors have x along a and y in the plane of a and b, and a Born tensor is that of the atom at its site's listed position, with a row for each direction of the field. An element's sites are numbered in the structure's order.", "The listed frequencies are harmonic, at Γ and transverse, with each degenerate set given once, and a negative one is imaginary. Stability away from Γ wasn't calculated.", "The remaining notes are on the crystal's structure and ground state.", "The gap in r²SCAN+rVV10 is typically 20 to 30% too narrow, by our tests."], "structure": {"cell": {"a": 4.128, "b": 13.874, "c": 14.477}, "sites": [["Sr", "4c", 0, 0.1176, 0.25], ["Ca", "8f", 0, 0.3697, 0.0544], ["Zn", "4c", 0, 0.8434, 0.25], ["Se", "4a", 0, 0, 0], ["Se", "4c", 0, 0.445, 0.25], ["Se", "8f", 0, 0.2695, 0.6224]], "relaxed_in": "r²SCAN+rVV10", "starting_structure": "a calculated one from the Alexandria database"}, "values": {"static_permittivity": null, "electronic_permittivity": 5.37, "ionic_permittivity": null, "refractive_index": 2.32, "principal_refractive_indices": [2.303, 2.307, 2.343], "birefringence": 0.04, "reflectance_below_the_gap": 0.158, "electronic_polarisability_Å3_per_formula_unit": 29.4, "static_permittivity_tensor": null, "electronic_permittivity_tensor": [[5.49, 0, 0], [0, 5.31, 0], [0, 0, 5.32]], "born_charges_e": [{"site": "Sr", "mean": 2.61, "tensor": [[2.62, 0, 0], [0, 2.9, 0], [0, 0, 2.31]]}, {"site": "Ca", "mean": 2.33, "tensor": [[2.37, 0, 0], [0, 2.2, -0.08], [0, -0.14, 2.4]]}, {"site": "Zn", "mean": 1.9, "tensor": [[2.16, 0, 0], [0, 1.7, 0], [0, 0, 1.84]]}, {"site": "Se1", "mean": -2.43, "tensor": [[-2.69, 0, 0], [0, -2.54, 0.42], [0, 0.3, -2.06]]}, {"site": "Se2", "mean": -2.3, "tensor": [[-2.92, 0, 0], [0, -2.21, 0], [0, 0, -1.76]]}, {"site": "Se3", "mean": -2.22, "tensor": [[-1.96, 0, 0], [0, -2.13, 0.17], [0, 0.19, -2.57]]}], "infrared_active_frequencies_cm-1": [-41, 49, 68, 86, 94, 95, 96, 118, 121, 123, 138, 147, 172, 173, 181, 182, 206, 207, 221, 224, 258], "permittivity_that_each_adds": null, "other_optical_frequencies_cm-1": [50, 54, 58, 60, 91, 92, 96, 102, 110, 116, 117, 127, 138, 155, 173, 175, 175, 188, 198, 206, 230, 230, 235, 244], "highest_polar_longitudinal_frequency_cm-1": 267}, "ground_state": {"method": "r²SCAN+rVV10", "program": "dft", "energy_above_hull_meV_per_atom": 68, "magnetic_order": "none"}, "notes_on_the_results": {"notes": ["The static permittivity is too unsure to count as a result. A vibration at Γ is imaginary, at 41i cm⁻¹, so in r²SCAN+rVV10 the crystal would distort, unless zero-point motion or heat holds it. The ions' response holds only at a minimum. Moving the atoms along the vibration at 41i cm⁻¹ would lower the space group to Cmc2_1. From the electrons and the real vibrations alone, the static permittivity would be 11.4 along a, 11.6 along b and 11.2 along c, with a mean of 11.4. That leaves out a polar vibration that came out imaginary or at zero, so a real crystal's value may be far higher for a field along that vibration's dipole.", "The lowest optical vibration's kinetic energy is 64% Se and 32% Sr, and the highest one's 45% Ca, 43% Se and 12% Zn.", "By site, the lowest vibration's kinetic energy is 49% Se1, 32% Sr and 12% Se3.", "The structure's symmetry forbids piezoelectricity."]}, "run_times": {"this_property": ["r²SCAN+rVV10 finite-difference Γ-point phonons with their ground state (16 atoms, 48 k-points): 2.6 min on 16 vCPUs (Intel Xeon).", "r²SCAN DFPT permittivity and Born charges with their ground state (16 atoms, 48 k-points, further k-points of its own for the field's response): 56 s on 16 vCPUs (Intel Xeon).", "Together these used 57 vCPU-minutes."]}}